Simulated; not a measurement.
{"formula": "KBeGaAs2", "space_group": "C2/m", "property": "refractive index and optical absorption", "method": {"name": "r²SCAN by independent particles, moved to HSE06's gap, without excitons, local fields, phonons or spin–orbit coupling", "program": "dft", "known_error": "In our tests on 54 crystals with direct gaps over 1.2 eV, it missed the refractive index measured below the gap by 3% on average, while Abbe numbers were about a quarter too high, and absorption near the edge was often only half the measured."}, "notes": ["The onsets share the error of HSE06's gap. In our tests on 150 semiconductors to which it gave 1 to 4 eV, HSE06 missed the measured gap by 0.3 eV on average, and was up to about 1 eV too narrow in ionic ones.", "The remaining notes are on the crystal's structure and ground state.", "The gap in r²SCAN is typically 20 to 30% too narrow, by our tests."], "caution": "Some of these results are doubtful; see the notes after them.", "values": {"refractive_index_at_long_wavelengths": 2.84, "electronic_permittivity": 8.09, "refractive_index_at_589_nm": 3.17, "refractive_index_at_589_nm_by_polarisation": {"at 9° from c": 3.0, "along b": 3.07, "nearly perpendicular to the bc plane": 3.42}, "birefringence_at_long_wavelengths": 0.255, "birefringence_at_589_nm": 0.412, "abbe_number": null, "onset_of_direct_absorption_at_1_per_μm_eV": 1.59, "onset_above_band_gap_eV": 0.1, "onset_of_direct_absorption_at_10_per_μm_eV": 2.7, "direct_absorption_at_589_nm_per_μm": 2.2, "efficiency_of_an_ideal_solar_cell_0.5_μm_thick_by_direct_absorption_percent": 28.2}, "structure": {"cell": {"a": 12.564, "b": 3.948, "c": 9.482, "beta": 96.81}, "sites": [["K", "4i", 0.1528, 0, 0.1609], ["Be", "4i", 0.1775, 0, 0.5718], ["Ga", "4i", 0.4507, 0, 0.3217], ["As", "4i", 0.1242, 0, 0.8033], ["As", "4i", 0.3644, 0, 0.5562]], "relaxed_in": "r²SCAN", "starting_structure": "a calculated one from the Alexandria database"}, "ground_state": {"method": "r²SCAN", "program": "dft", "energy_above_hull_meV_per_atom": 60, "magnetic_order": "none"}, "notes_on_the_results": {"notes": ["Every transition is moved up by 0.30 eV, which makes the least direct gap 1.51 eV, as in HSE06. That is also its band gap, to within 0.02 eV.", "The transition across r²SCAN's least direct gap, at Γ, is allowed: its Kane energy 2|p|²/m is 1.56 eV, as a mean over polarisations. Another strong transition lies only 0.09 eV higher, and isn't counted.", "Some polarisation reaches 1 per μm at 1.53 eV, and at 2.26 eV all of them do, a spread of 0.74 eV. The first polarisation lies along b and the last at 10° from c, 90° apart.", "Up to 9 eV, the mean ε₂, smoothed by 0.1 eV, has peaks of 1.2 at 1.8 eV and 15 at 4.8 eV.", "Light of 589 nm lies above the direct gap, so the index there is the real part of a complex one, which we haven't tested and which can change fast with the wavelength. The mean index rises by 0.3888 from 656 to 486 nm, for an Abbe number of 5.6, which doesn't count, since the crystal absorbs at or near those wavelengths.", "Sunlight (AM1.5G) offers 29.2 mA/cm² above the band gap of 1.49 eV, of which a film 500 nm thick on a mirror, with no reflection at its front, absorbs 25.7. With only the radiative loss of a perfect absorber with that gap, a film's efficiency would be 28.2%."]}, "run_times": {"this_property": ["HSE06 single point with band energies (10 atoms, 96 k-points, bands at 4 k-points): 39 s on 16 vCPUs (Intel Xeon).", "r²SCAN single point with independent-particle optics (10 atoms, 80 k-points, 40-point k-mesh for the optics, 98 bands, k·p interpolation between the k-points): 43 s on 4 vCPUs (Intel Xeon).", "r²SCAN single point with independent-particle optics (10 atoms, 80 k-points, 1 k-point for the optics, 16 empty bands): 16 s on 4 vCPUs (Intel Xeon).", "Together these used 14 vCPU-minutes."]}}